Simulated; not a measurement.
{"formula": "MgNiRuP2", "space_group": "I-4m2", "property": "band gap", "method": {"name": "HSE06, without phonons or spin–orbit coupling", "program": "dft", "known_error": "In our tests HSE06 closed several narrow gaps, of up to 0.3 eV, and an optical one of 0.75 eV. A zero can also be false where the real crystal has a lower symmetry."}, "notes": ["The run keeps the crystal's symmetry, so it could miss a gap that needs orbitals or charges to order.", "An atomic sphere holds only a third to three quarters of a 4d or 5d ion's spin."], "caution": "The crystal's structure or ground state is in some doubt; see the notes after the results.", "values": {"band_gap_eV": 0.0, "sizes_of_the_largest_moments_within_atomic_spheres_μB": {"Ni": 0.53, "Ru": 0.23}}, "structure": {"cell": {"a": 3.887, "c": 9.207}, "sites": [["Mg", "2a", 0, 0, 0], ["Ni", "2c", 0, 0.5, 0.25], ["Ru", "2d", 0, 0.5, 0.75], ["P", "4e", 0, 0, 0.3818]], "relaxed_in": "r²SCAN", "starting_structure": "a calculated one from the Open Quantum Materials Database"}, "ground_state": {"method": "r²SCAN", "program": "dft", "energy_above_hull_meV_per_atom": 77, "band_gap_eV": 0.0, "magnetic_order": "antiferromagnetic", "kind_of_order_is_decided_in_this_method": false}, "notes_on_the_results": {"notes": ["The remaining notes are on the crystal's structure and ground state.", "The magnetic order is undecided, since the lowest states are too close to rank with confidence. Only some starts reach its moments, and DFT often gives such a metal moments that the real one lacks, so this one's may not be real."]}, "run_times": {"this_property": ["HSE06 single point with band energies (10 atoms, 147 k-points, bands at 11 k-points, spin-polarised): 53 s on 16 vCPUs (AMD EPYC)."]}}